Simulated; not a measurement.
{"formula": "Sc3AlC4", "space_group": "Immm", "property": "plasma frequency and Fermi velocity", "method": {"name": "r²SCAN", "program": "The DFT code and BoltzTraP2 26.3.1", "known_error": "In our tests on 28 metals, its plasma frequencies missed the measured ones by 13% in the median and were mostly too high, most of all in the magnets Fe and FeSn, at 1.7 and 2.6 times the measured."}, "notes": ["BoltzTraP2 interpolated the bands from 408 irreducible k-points. The sums over the Fermi surface are at 300 K, without spin–orbit coupling. The plasma frequency is Drude's, unscreened. All electrons are taken to have one mean free path λ, which isn't calculated. Correlations that make electrons heavier are left out."], "values": {"plasma_frequency_eV": 3.24, "rms_fermi_velocity_1e5_m_per_s": 4.67, "resistivity_times_mean_free_path_1e-16_ohm_m2": 23.0, "lowest_plasma_frequency_eV": 3.01, "highest_plasma_frequency_eV": 3.6, "resistivity_times_mean_free_path_along_best_axis_1e-16_ohm_m2": 19.4, "resistivity_times_mean_free_path_along_worst_axis_1e-16_ohm_m2": 27.0}, "structure": {"cell": {"a": 3.456, "b": 4.438, "c": 12.057}, "sites": [["Sc", "2a", 0, 0, 0], ["Sc", "4j", 0.5, 0, 0.3107], ["Al", "2c", 0.5, 0.5, 0], ["C", "8l", 0, 0.3362, 0.3731]], "relaxed_in": "r²SCAN", "starting_structure": "a calculated one, made by putting other elements into a structure from the Materials Project or the Crystallography Open Database and relaxing it with the learned potential PET-OMat"}, "ground_state": {"method": "r²SCAN", "program": "dft", "energy_above_hull_meV_per_atom": 13, "magnetic_order": "none"}, "notes_on_the_results": {"notes": ["The plasma frequency is 3.60 eV along b, 3.07 along a and 3.01 along c, with a root mean square of 3.24. On their own k-mesh, these sums have 0.21 states per eV and atom at the Fermi level.", "The resistivity times λ is 19.4 × 10⁻¹⁶ Ω m² along b, 24.0 along c and 27.0 along a, with a harmonic mean of 23.0."]}, "run_times": {"this_property": ["r²SCAN single point with band energies (8 atoms, 480 k-points, bands at 145 k-points): 13 s on 4 vCPUs (AMD EPYC).", "r²SCAN single point with band energies, 2 runs (8 atoms, 480 k-points): 5 s (bands at 320 k-points) and 8 s (bands at 408 k-points) on 16 vCPUs (AMD EPYC).", "BoltzTraP2, band interpolation and Boltzmann transport, 2 runs (8 atoms, 3 bands): 4 s (145 irreducible k-points) and 4 s (408 irreducible k-points) on 4 vCPUs (Intel Xeon).", "Together these used 4.9 vCPU-minutes."]}}